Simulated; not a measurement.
{"formula": "Pt3In7", "space_group": "Im-3m", "property": "Bader charges", "method": {"name": "r²SCAN, with Bader's analysis of the density", "program": "our DFT code", "known_error": "In our tests on over 100 crystals, our DFT code's and VASP's mean charges of an element differed by 0.01 e in the median, and by about 0.3 e at most, in perchlorates, where our DFT code's match a calculation with all the electrons."}, "notes": ["Sites are numbered by element in the order of the structure's list, and are given only where an element's atoms differ by 0.05 e or more.", "A Bader charge is not an oxidation state: in a salt it's usually smaller, and in an alloy it also counts how the atoms share the space.", "Our own script averages the atoms' charges, and gives any maximum of the density on a bond between two like atoms of a non-metal or metalloid to those atoms.", "Electrons between the atoms, as in an electride, count as an atom's unless the density has a maximum there.", "The values leave out spin–orbit coupling."], "structure": {"cell": {"a": 9.506}, "sites": [["Pt", "12e", 0.3455, 0, 0], ["In", "12d", 0.25, 0, 0.5], ["In", "16f", 0.1626, 0.1626, 0.1626]], "relaxed_in": "r²SCAN", "starting_structure": "a measured one from the Crystallography Open Database"}, "values": {"mean_charges_e": {"Pt": -1.26, "In": 0.54}, "charges_of_unlike_sites_e": {"In1": 0.66, "In2": 0.45}, "mean_basin_volumes_Å3": {"Pt": 23.7, "In": 20.5}}, "ground_state": {"method": "r²SCAN", "program": "our DFT code", "energy_above_hull_meV_per_atom": 11, "magnetic_order": "none"}, "run_times": {"this_property": ["Our DFT code, r²SCAN single point with Bader charges (20 atoms, 6×6×6 k-mesh): 38 s on 4 vCPUs (AMD EPYC)."]}}